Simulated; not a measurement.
{"formula": "AgAu6", "space_group": "P4/mmm", "property": "relaxed structure and formation energy", "method": {"name": "r²SCAN", "program": "dft", "known_error": "On alloys and other crystals with few anions or none in our tests, it missed measured formation enthalpies by 0.05 eV per atom and volumes by 1.5% on average. Its competing phases and elements may have used any of our builds. Put on one zero, their energies agreed within 0.13 meV per atom in nine of ten, but about one magnetic run in fifty ended in another state."}, "notes": ["A learned potential took the relaxation's first steps, and DFT finished it. No distortion of lower symmetry was looked for, except any that an order of spins or orbitals brings, so the crystal may be unstable against one.", "The values with spin–orbit coupling rest on a further run, with no atom moved. All the others leave it out.", "The hull is built from a list of measured and predicted phases of these elements, in the same method. Most of those were relaxed by a learned potential and then loosely by DFT, which in a few left the potential's cell as it was.", "In our tests the cohesive energies of 22 transition metals missed by 0.4 eV per atom on average, and a compound carries its elements' errors in proportion.", "The states at the Fermi level are averaged over about 0.1 eV.", "A label such as Au1 counts that element's sites, in the structure's order.", "The formation energy is relative to fcc Ag and fcc Au."], "values": {"formation_energy_eV_per_atom": 0.021, "energy_above_hull_meV_per_atom": 56, "cohesive_energy_eV_per_atom": 3.32, "band_gap_eV": 0.0, "states_at_fermi_level_per_eV_per_atom": 0.21, "unenhanced_sommerfeld_coefficient_mJ_per_K2_per_mol_of_atoms": 0.5, "density_g_per_cm3": 16.27, "volume_Å3_per_atom": 18.81, "magnetic_order": "none", "formation_energy_with_spin_orbit_eV_per_atom": 0.024, "band_gap_with_spin_orbit_eV": 0.0, "states_at_fermi_level_with_spin_orbit_per_eV_per_atom": 0.24, "dimensions_of_bonding": 3, "is_polar": false, "nearest_neighbours_Å": {"Au–Au": 2.79, "Ag–Au": 2.84}, "neighbours": {"Ag": "12 Au (4 at 2.84 and 8 at 2.94 Å) [cuboctahedron]", "Au1": "8 Au at 2.79 Å [distorted cube]", "Au2": "4 Ag at 2.84 Å and 8 Au at 2.94 Å [cuboctahedron]", "Au3": "8 Au (2 at 2.79, 4 at 2.84 and 2 at 2.94 Å) and 2 Ag at 2.94 Å"}, "lowest_mixture_of_other_formulas": [{"formula": "AgAu8", "space_group": "I4/mmm", "share_of_atoms": 0.771, "formation_energy_eV_per_atom": -0.028, "structure_is_from": "Alexandria"}, {"formula": "AgAu3", "space_group": "Pm-3m", "share_of_atoms": 0.229, "formation_energy_eV_per_atom": -0.06, "structure_is_from": "the Materials Project"}], "energy_above_that_mixture_meV_per_atom": 56}, "structure": {"cell": {"a": 4.02, "c": 8.147}, "sites": [["Ag", "1a", 0, 0, 0], ["Au", "1b", 0, 0, 0.5], ["Au", "1c", 0.5, 0.5, 0], ["Au", "4i", 0, 0.5, 0.2626]], "relaxed_in": "r²SCAN", "before_relaxation": {"source": "a calculated one from the Alexandria database", "space_group": "P4/mmm", "cell": {"a": 4.088, "c": 8.129}, "sites": [["Ag", "1a", 0, 0, 0], ["Au", "1b", 0, 0, 0.5], ["Au", "1c", 0.5, 0.5, 0], ["Au", "4i", 0, 0.5, 0.2622]]}}, "notes_on_the_results": {"notes": ["Another structure of this formula, one from Alexandria in space group R-3, lies 27 meV per atom below the crystal. That structure has a formation energy of −0.006 eV per atom and 17.6 Å³ per atom, and is listed with 7 atoms in its primitive cell. On its own mesh of k-points, that structure's gap is zero in r²SCAN.", "No lower state came from starting with parallel spins."]}, "run_times": {"relaxation_and_ground_state": ["The learned potential PET-MAD, first guess at the structure, which DFT may not use (7 atoms): 12 s on 4 vCPUs (AMD EPYC).", "r²SCAN single point, 5 runs (7 atoms): from 8 s (64 k-points, spin-polarised) to 22 s (648 k-points) on 4 vCPUs (Intel Xeon), summing to 77 s.", "r²SCAN relaxation (7 atoms, 294 k-points, 6 steps): 24 s on 4 vCPUs (Intel Xeon).", "r²SCAN relaxation (7 atoms, 648 k-points, 5 steps): 6 s on 16 vCPUs (AMD EPYC).", "r²SCAN single point with band energies (7 atoms, 384 k-points, bands at 160 k-points): 27 s on 4 vCPUs (Intel Xeon).", "r²SCAN single point with density of states (7 atoms, 144 k-points, 1,152-point k-mesh for the density of states): 23 s on 4 vCPUs (Intel Xeon).", "r²SCAN+SOC single point with density of states (7 atoms, 144 k-points, 1,152-point k-mesh for the density of states): 27 s on 16 vCPUs (Intel Xeon).", "Together these used 20 vCPU-minutes."]}}